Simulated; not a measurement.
{"formula": "Mg3Rh2PtZn3", "space_group": "P-62m", "property": "electric field gradients and quadrupole couplings", "method": {"name": "r²SCAN", "program": "dft", "known_error": "These runs use's own PAW data, which differ from the ground state's."}, "notes": ["The gradients are for atoms at rest. Vzz is the tensor's principal value of largest size. A coupling is the size of eQVzz/h, for the isotope's tabulated quadrupole moment Q (Stone, IAEA, INDC(NDS)-0833, 2021).", "Spin–orbit coupling is left out, which can move the gradients at and beside Pt. In our tests it moved some heavy elements' by next to nothing, and Bi's in Bi₂Se₃ by over half.", "We haven't compared a gradient at Pt with measurement, so the known error doesn't cover it."], "caution": "Some of these results are doubtful; see the notes after them.", "structure": {"cell": {"a": 7.369, "c": 2.914}, "sites": [["Mg", "3f", 0.2945, 0, 0], ["Rh", "2c", "1/3", "2/3", 0], ["Pt", "1b", 0, 0, 0.5], ["Zn", "3g", 0.6151, 0, 0.5]], "relaxed_in": "r²SCAN", "starting_structure": "a calculated one from the Alexandria database"}, "values": {"sites": {"Mg": {"Vzz_1e21_V_per_m2": -1.64, "asymmetry": 0.87, "isotope": "25Mg", "quadrupole_coupling_size_MHz": 7.88, "highest_NQR_line_MHz": 2.13}, "Rh": {"Vzz_1e21_V_per_m2": -9.25, "asymmetry": 0.0}, "Pt": {"Vzz_1e21_V_per_m2": -17.8, "asymmetry": 0.0, "Vzz_axis": "along c (towards a neighbouring Pt)"}, "Zn": {"Vzz_1e21_V_per_m2": -5.07, "asymmetry": 0.3, "isotope": "67Zn", "quadrupole_coupling_size_MHz": 14.9, "highest_NQR_line_MHz": 4.41}}}, "ground_state": {"method": "r²SCAN", "program": "dft", "energy_above_hull_meV_per_atom": 111, "magnetic_order": "none"}, "notes_on_the_results": {"notes": ["By Löwdin's projections in the DFT code, Pt's d orbitals hold 9.46 electrons, and dxy + dx²−y² − (dxz + dyz)/2 − dz² is +0.10, with z along the axis of Vzz. These counts move charge from anions to cations, so they compare only between sites with like neighbours, and to about 0.03 electron. A positive imbalance makes Vzz more positive, but uneven p orbitals, which aren't counted, often outweigh it.", "The gradient at Pt is what is left of large parts that cancel.", "At Mg, Rh and Zn, a coarser mesh of k-points may change the gradient by up to a quarter, or by 0.04 × 10²¹ V/m² where it is small.", "Where the asymmetry is near 1, Vzz's sign and axis say little."]}, "run_times": {"this_property": ["r²SCAN single point with electric field gradients (9 atoms, 3,388 k-points): 82 s on 4 vCPUs (Intel Xeon).", "r²SCAN single point with electric field gradients on a coarser k-mesh as a check (9 atoms, 1,782 k-points): 45 s on 4 vCPUs (Intel Xeon).", "r²SCAN single point (9 atoms, 833 k-points): 41 s on 4 vCPUs (Intel Xeon).", "Together these used 11 vCPU-minutes."]}}